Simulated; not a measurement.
{"series": "Ions by the loss of Me from InMe₃₋ₙFₙ, in the gas", "what_changes": "the number of Me ligands that F replaces, n", "about": "These values are gathered from the members' own records, and the series may have further members that aren't given here. A pair of members is compared in the methods that have both. The methods disagree on it if two put it in opposite orders, each by more than any stated margin, and it's otherwise too close to tell if one is within that margin. Signs are counted likewise. A percentage is null where the mean size is within the margin. Agreement between methods doesn't show that they're right.", "quantities": [{"quantity": "the threshold at 0 K of dissociative attachment, with the electron on what is lost, in eV", "methods_and_checks": ["A threshold is the least energy that an electron has to bring for the parts at rest, with no barrier or resonance calculated, and a negative one means that the step gives out energy. Single points in PySCF, in a triple-zeta basis with diffuse functions (quadruple zeta for CCSD(T)), on ωB97X-D3(BJ) structures, with a shared spin–orbit shift and, unless the value is vertical, zero-point energy. A member may never have been made. Each ion has the lowest form that any start reached. Other isomers weren't searched for, and may lie lower. Thresholds of attachment aren't checked against measurements."], "members": [{"member": "e⁻ + InMe3 → InMe2 + CH3⁻", "ωB97M-V": 2.68, "PBE0-D3(BJ)": 2.67, "r²SCAN-D4": 2.55, "B2GP-PLYP-D3(BJ)": 2.67, "CCSD(T)": 2.66}, {"member": "e⁻ + InMe2F → InMeF + CH3⁻", "ωB97M-V": 2.65, "PBE0-D3(BJ)": 2.63, "r²SCAN-D4": 2.5, "B2GP-PLYP-D3(BJ)": 2.63, "CCSD(T)": 2.62}, {"member": "e⁻ + InMeF2 → InF2 + CH3⁻", "ωB97M-V": 2.7, "PBE0-D3(BJ)": 2.69, "r²SCAN-D4": 2.57, "B2GP-PLYP-D3(BJ)": 2.72, "CCSD(T)": 2.7}], "agreement": {"margin": 0.05, "all methods": {"on_each_member's_sign": {"agree": 3, "disagree": 0}, "on_each_pair's_order": {"agree": 0, "disagree": 0, "too_close_to_tell": 3}}, "PBE0-D3(BJ) against ωB97M-V": {"on_each_member's_sign": {"agree": 3, "disagree": 0}, "on_each_pair's_order": {"agree": 0, "disagree": 0, "too_close_to_tell": 3}, "mean_difference": -0.0133, "mean_absolute_difference_as_percent_of_the_mean_size": 0.5, "mean_absolute_difference_in_changes_between_members_as_percent_of_their_mean_size": null}, "r²SCAN-D4 against ωB97M-V": {"on_each_member's_sign": {"agree": 3, "disagree": 0}, "on_each_pair's_order": {"agree": 0, "disagree": 0, "too_close_to_tell": 3}, "mean_difference": -0.137, "mean_absolute_difference_as_percent_of_the_mean_size": 5.1, "mean_absolute_difference_in_changes_between_members_as_percent_of_their_mean_size": null}, "B2GP-PLYP-D3(BJ) against ωB97M-V": {"on_each_member's_sign": {"agree": 3, "disagree": 0}, "on_each_pair's_order": {"agree": 0, "disagree": 0, "too_close_to_tell": 3}, "mean_difference": -0.00333, "mean_absolute_difference_as_percent_of_the_mean_size": 0.6, "mean_absolute_difference_in_changes_between_members_as_percent_of_their_mean_size": null}, "CCSD(T) against ωB97M-V": {"on_each_member's_sign": {"agree": 3, "disagree": 0}, "on_each_pair's_order": {"agree": 0, "disagree": 0, "too_close_to_tell": 3}, "mean_difference": -0.0167, "mean_absolute_difference_as_percent_of_the_mean_size": 0.6, "mean_absolute_difference_in_changes_between_members_as_percent_of_their_mean_size": null}}}, {"quantity": "the threshold at 0 K of dissociative ionisation, in eV", "methods_and_checks": ["A threshold is the least energy that an electron has to bring for the parts at rest, with no barrier or resonance calculated, and a negative one means that the step gives out energy. Single points in PySCF, in a triple-zeta basis with diffuse functions (quadruple zeta for CCSD(T)), on ωB97X-D3(BJ) structures, with a shared spin–orbit shift and, unless the value is vertical, zero-point energy. A member may never have been made. Each ion has the lowest form that any start reached. Other isomers weren't searched for, and may lie lower. The check that follows covers only the members that are marked as within it. On 16 measured thresholds of dissociative ionisation (of halomethanes, three hydrides and three carbonyls), ωB97M-V is off by a mean of 0.25 eV (2.1%), which passes the limit of 3% that was set beforehand, as do its trends."], "members": [{"member": "e⁻ + InMe3 → InMe2⁺ + CH3 + 2 e⁻", "ωB97M-V": 8.55, "PBE0-D3(BJ)": 8.41, "r²SCAN-D4": 8.31, "B2GP-PLYP-D3(BJ)": 8.41, "CCSD(T)": 8.57}, {"member": "e⁻ + InMe2F → InMeF⁺ + CH3 + 2 e⁻", "ωB97M-V": 9.85, "PBE0-D3(BJ)": 9.74, "r²SCAN-D4": 9.63, "B2GP-PLYP-D3(BJ)": 9.77, "CCSD(T)": 9.88}, {"member": "e⁻ + InMeF2 → InF2⁺ + CH3 + 2 e⁻", "ωB97M-V": 11.74, "PBE0-D3(BJ)": 11.66, "r²SCAN-D4": 11.53, "B2GP-PLYP-D3(BJ)": 11.72, "CCSD(T)": 11.76}], "agreement": {"margin": 0.05, "all methods": {"on_each_member's_sign": {"agree": 3, "disagree": 0}, "on_each_pair's_order": {"agree": 3, "disagree": 0}}, "PBE0-D3(BJ) against ωB97M-V": {"on_each_member's_sign": {"agree": 3, "disagree": 0}, "on_each_pair's_order": {"agree": 3, "disagree": 0}, "mean_difference": -0.11, "mean_absolute_difference_as_percent_of_the_mean_size": 1.1, "mean_absolute_difference_in_changes_between_members_as_percent_of_their_mean_size": 1.9}, "r²SCAN-D4 against ωB97M-V": {"on_each_member's_sign": {"agree": 3, "disagree": 0}, "on_each_pair's_order": {"agree": 3, "disagree": 0}, "mean_difference": -0.223, "mean_absolute_difference_as_percent_of_the_mean_size": 2.2, "mean_absolute_difference_in_changes_between_members_as_percent_of_their_mean_size": 0.9}, "B2GP-PLYP-D3(BJ) against ωB97M-V": {"on_each_member's_sign": {"agree": 3, "disagree": 0}, "on_each_pair's_order": {"agree": 3, "disagree": 0}, "mean_difference": -0.08, "mean_absolute_difference_as_percent_of_the_mean_size": 0.8, "mean_absolute_difference_in_changes_between_members_as_percent_of_their_mean_size": 3.8}, "CCSD(T) against ωB97M-V": {"on_each_member's_sign": {"agree": 3, "disagree": 0}, "on_each_pair's_order": {"agree": 3, "disagree": 0}, "mean_difference": 0.0233, "mean_absolute_difference_as_percent_of_the_mean_size": 0.2, "mean_absolute_difference_in_changes_between_members_as_percent_of_their_mean_size": 0.3}}}, {"quantity": "the threshold at 0 K of dissociative attachment, with the electron on what remains, in eV", "methods_and_checks": ["A threshold is the least energy that an electron has to bring for the parts at rest, with no barrier or resonance calculated, and a negative one means that the step gives out energy. Single points in PySCF, in a triple-zeta basis with diffuse functions (quadruple zeta for CCSD(T)), on ωB97X-D3(BJ) structures, with a shared spin–orbit shift and, unless the value is vertical, zero-point energy. A member may never have been made. Each ion has the lowest form that any start reached. Other isomers weren't searched for, and may lie lower. Thresholds of attachment aren't checked against measurements."], "members": [{"member": "e⁻ + InMe3 → InMe2⁻ + CH3", "ωB97M-V": 1.5, "PBE0-D3(BJ)": 1.44, "r²SCAN-D4": 1.25, "B2GP-PLYP-D3(BJ)": 1.39, "CCSD(T)": 1.39}, {"member": "e⁻ + InMe2F → InMeF⁻ + CH3", "ωB97M-V": 0.79, "PBE0-D3(BJ)": 0.75, "r²SCAN-D4": 0.58, "B2GP-PLYP-D3(BJ)": 0.69, "CCSD(T)": 0.71}, {"member": "e⁻ + InMeF2 → InF2⁻ + CH3", "ωB97M-V": -0.42, "PBE0-D3(BJ)": -0.44, "r²SCAN-D4": -0.59, "B2GP-PLYP-D3(BJ)": -0.54, "CCSD(T)": -0.47}], "agreement": {"margin": 0.05, "all methods": {"on_each_member's_sign": {"agree": 3, "disagree": 0}, "on_each_pair's_order": {"agree": 3, "disagree": 0}}, "PBE0-D3(BJ) against ωB97M-V": {"on_each_member's_sign": {"agree": 3, "disagree": 0}, "on_each_pair's_order": {"agree": 3, "disagree": 0}, "mean_difference": -0.04, "mean_absolute_difference_as_percent_of_the_mean_size": 4.4, "mean_absolute_difference_in_changes_between_members_as_percent_of_their_mean_size": 2.1}, "r²SCAN-D4 against ωB97M-V": {"on_each_member's_sign": {"agree": 3, "disagree": 0}, "on_each_pair's_order": {"agree": 3, "disagree": 0}, "mean_difference": -0.21, "mean_absolute_difference_as_percent_of_the_mean_size": 23.2, "mean_absolute_difference_in_changes_between_members_as_percent_of_their_mean_size": 4.2}, "B2GP-PLYP-D3(BJ) against ωB97M-V": {"on_each_member's_sign": {"agree": 3, "disagree": 0}, "on_each_pair's_order": {"agree": 3, "disagree": 0}, "mean_difference": -0.11, "mean_absolute_difference_as_percent_of_the_mean_size": 12.2, "mean_absolute_difference_in_changes_between_members_as_percent_of_their_mean_size": 1.0}, "CCSD(T) against ωB97M-V": {"on_each_member's_sign": {"agree": 3, "disagree": 0}, "on_each_pair's_order": {"agree": 3, "disagree": 0}, "mean_difference": -0.08, "mean_absolute_difference_as_percent_of_the_mean_size": 8.9, "mean_absolute_difference_in_changes_between_members_as_percent_of_their_mean_size": 3.1}}}]}